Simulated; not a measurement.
{"formula": "Dy2Tc2O7", "space_group": "Fd-3m", "property": "effective masses", "method": {"name": "r²SCAN without spin–orbit coupling or phonons, as the bare bands' conductivity masses, averaged over each edge's carriers at 300 K", "program": "Our DFT code and BoltzTraP2 26.3.1", "known_error": "We have no test on magnets or on bands as narrow as its electrons' and holes', whose masses depend strongly on the functional, and whose real carriers often hop as small polarons."}, "notes": ["The distance to the next band is the least at one k-point, among the states within 0.1 eV of the edge.", "The masses are averaged over magnetic domains.", "Real 4f levels, which are left out, can lie within the gap, and then take the place of a band edge.", "The moments are held in their order, which a real crystal may have lost at 300 K. Another order, even of nearly the same energy, can halve or double a heavy mass.", "The remaining notes are on the crystal's structure and ground state.", "Dy is calculated as trivalent, with its 4f electrons held in the core, so their moment and levels are left out. Its PAW file is pslibrary's, regenerated with an added f projector that was set by agreement with VASP.", "r²SCAN can choose the wrong magnetic order, or give one to a crystal that really has none."], "caution": "Some of these results are doubtful; see the notes after them.", "values": {"electron_mass_mₑ": 5.0, "electron_density_of_states_mass_mₑ": 6.8, "effective_density_of_conduction_states_at_300_K_per_cm3": 4.5e+20, "distance_to_the_next_conduction_band_of_its_spin_eV": 0.0, "hole_mass_mₑ": 4.3, "hole_density_of_states_mass_mₑ": 4.3, "effective_density_of_valence_states_at_300_K_per_cm3": 2.2e+20, "distance_to_the_next_valence_band_of_its_spin_eV": 0.0}, "structure": {"origin_choice": 2, "cell": {"a": 10.21}, "sites": [["Dy", "16c", 0, 0, 0], ["Tc", "16d", 0.5, 0.5, 0.5], ["O", "8a", 0.125, 0.125, 0.125], ["O", "48f", 0.4132, 0.125, 0.125]], "relaxed_in": "r²SCAN", "starting_structure": "a calculated one from the Materials Project"}, "ground_state": {"method": "r²SCAN", "program": "our DFT code", "energy_above_hull_meV_per_atom": 0, "magnetic_order_without_4f_moments": "antiferromagnetic"}, "notes_on_the_results": {"notes": ["Two bands of one spin meet at the conduction bottom.", "The gap of these bands, 1.50 eV, is well under HSE06's, 2.87, so their edges may be other states than the real ones, or have other shapes.", "The magnetic cell is twice as large as the crystal's primitive cell. That folds the bands, so the next band can be the same one, brought from another wavevector.", "The remaining notes are on the crystal's structure and ground state.", "In its magnetic order, a distortion shifts atoms by up to 0.01 Å, which is averaged out in the structure that is given.", "Without a U, the gap in r²SCAN of a compound with moments on an open d shell can be several times too narrow."]}, "run_times": {"this_property": ["Our DFT code, r²SCAN single point with band energies, 7 runs (44 atoms, 72 k-points, spin-polarised): from 32 s (bands at 8 k-points) to 7.3 min (bands at 320 k-points) on 16 vCPUs (AMD EPYC), summing to 19 min.", "BoltzTraP2, band interpolation and Boltzmann transport (44 atoms, 24 bands, 246 irreducible k-points): 9 s on 4 vCPUs (Intel Xeon).", "Together these used 5.0 vCPU-hours."]}}